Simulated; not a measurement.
{"formula": "Cu3GeS4", "space_group": "Pmn2_1", "property": "band gap", "method": {"name": "HSE06, without phonons or spin–orbit coupling", "program": "dft", "known_error": "In our tests HSE06 closed several narrow gaps, of up to 0.3 eV, and an optical one of 0.75 eV. A zero can also be false where the real crystal has a lower symmetry."}, "notes": ["The calculation keeps the crystal's symmetry, so it could miss a gap that needs orbitals or charges to order, or atoms to pair."], "values": {"band_gap_eV": 0.0}, "structure": {"cell": {"a": 7.332, "b": 6.379, "c": 6.144}, "sites": [["Cu", "2a", 0, 0.1599, 0], ["Cu", "4b", 0.2498, 0.3309, 0.4996], ["Ge", "2a", 0, 0.8321, 0.5042], ["S", "2a", 0, 0.1634, 0.6318], ["S", "2a", 0, 0.8293, 0.1367], ["S", "4b", 0.2507, 0.3344, 0.1303]], "relaxed_in": "r²SCAN", "starting_structure": "a calculated one from the Open Quantum Materials Database"}, "ground_state": {"method": "r²SCAN", "program": "dft", "energy_above_hull_meV_per_atom": 8, "band_gap_eV": 0.0, "magnetic_order": "none"}, "notes_on_the_results": {"notes": ["The remaining notes are on the crystal's structure and ground state.", "The crystal lies 8 meV per atom above another structure of this formula, one from Alexandria in space group I-42m."]}, "run_times": {"this_property": ["HSE06 single point with band energies (16 atoms, 54 k-points, bands at 11 k-points): 1.7 min on 16 vCPUs (Intel Xeon).", "HSE06 single point (16 atoms, 54 k-points): 63 s on 16 vCPUs (Intel Xeon).", "Together these used 44 vCPU-minutes."]}}